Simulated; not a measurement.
{"formula": "Cs2AuCl", "space_group": "Cmcm", "property": "Mössbauer parameters", "of": {"nucleus": "197Au"}, "method": {"name": "r²SCAN+rVV10", "program": "dft", "known_error": "Those of linear gold(I) were 11 to 38% too small, and those of square-planar gold(III) up to 1.9 mm/s off, most of all where the measured one is near zero."}, "notes": ["Spin–orbit coupling is left out, which can move the gradients at and beside Au. In our tests it moved some heavy elements' by next to nothing, and Bi's in Bi₂Se₃ by over half.", "The line was fitted to shifts from −1.47 to +2.45 mm/s, so one outside that range may be further off."], "caution": "The crystal's structure or ground state is in some doubt; see the notes after the results.", "values": {"sites": {"Au": {"isomer_shift_mm_per_s": null, "quadrupole_splitting_mm_per_s": 2.02, "Vzz_1e21_V_per_m2": 18.5, "asymmetry": 0.41, "Vzz_axis": "along a"}}}, "structure": {"cell": {"a": 4.954, "b": 26.715, "c": 4.865}, "sites": [["Cs", "4c", 0, 0.0648, 0.25], ["Cs", "4c", 0, 0.319, 0.25], ["Au", "4c", 0, 0.4682, 0.25], ["Cl", "4c", 0, 0.191, 0.25]], "relaxed_in": "r²SCAN+rVV10", "starting_structure": "a calculated one from the Alexandria database"}, "ground_state": {"method": "r²SCAN+rVV10", "program": "dft", "energy_above_hull_meV_per_atom": 34, "magnetic_order": "none"}, "notes_on_the_results": {"notes": ["The parameters are for atoms at rest. Velocities are for the γ ray of 77.3 keV. The splitting has the sign of eQVzz, for the ground level's tabulated quadrupole moment Q of +547 mb (Stone, IAEA, INDC(NDS)-0833, 2021).", "At Au the isomer shift comes out as +7.30 mm/s.", "By Löwdin's projections in the DFT code, Au's d orbitals hold 9.79 electrons, and dxy + dx²−y² − (dxz + dyz)/2 − dz² is +0.01, with z along the axis of Vzz. These counts move charge from anions to cations, so they compare only between sites with like neighbours, and to about 0.03 electron. A positive imbalance makes Vzz more positive, but uneven p orbitals, which aren't counted, often outweigh it.", "The isomer shift is against a source in Pt, from the density at the nucleus by a straight line that is fitted to the measured shifts of 12 sites. It misses those by nearly a fifth of their range, so the shift isn't given as a value.", "The remaining notes are on the crystal's structure and ground state.", "In our tests on compounds of Rh, Ir, Pd, Pt or Au with oxygen or a halogen, so narrow a gap in r²SCAN+rVV10 was typically 45 to 65% narrower than HSE06's, which may itself be too wide."]}, "run_times": {"this_property": ["r²SCAN+rVV10 single point with electric field gradients (8 atoms, 120 k-points): 43 s on 4 vCPUs (Intel Xeon).", "r²SCAN+rVV10 single point (8 atoms, 120 k-points): 43 s on 4 vCPUs (Intel Xeon).", "Together these used 5.7 vCPU-minutes."]}}